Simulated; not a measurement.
{"material": "Ge/Al₀.₀₆₂₅Ga₀.₉₃₇₅As on Zn₀.₆₂₅Mg₀.₃₇₅Se(110)", "family": "junctions between semiconductors of different families", "design": {"substrate": "Zn0.625Mg0.375Se", "face": "110", "first": "Ge", "second": "Al0.0625Ga0.9375As"}, "junction": "Ge/Al₀.₀₆₂₅Ga₀.₉₃₇₅As on Zn₀.₆₂₅Mg₀.₃₇₅Se(110)", "substrate": "Zn0.625Mg0.375Se", "face": "110", "method": "VASP. Each layer is strained to the substrate's lattice and relaxed in r²SCAN+rVV10. Its band edges are HSE06's, plus the shift that spin–orbit coupling gives the valence edge in r²SCAN. A superlattice of the two, relaxed in r²SCAN, lines them up. An alloy's conduction edge is the centre of its lowest unfolded valley. Its valence edge comes from the centre of its cell's three top levels, split again by the standard three-band formula, with its parents' calculated splitting under this strain and the cell's own strength of spin–orbit coupling.", "check_against_measurements": {"summary": "Against 14 measured junctions between families, the barrier for holes missed by 0.38 eV on average and by up to 0.75. Ten have germanium or its tin alloy as one side, six of them from one laboratory, and all ten steps came out too large in size. Only two join a III–V to a II–VI, and both came out about 0.2 eV too small. The other two, with silicon and copper chloride, came out 0.6 eV too small, and silicon-rich layers were left out of these rules after that was seen. Ten were measured on (001), where the offset depends on the interface's make-up, and all were calculated on (110). Barriers for electrons missed by 0.34 on average, their changes were no better than predicting none, and the gaps weren't scored.", "properties": {"barrier for holes": {"bar": "missed, with values 0.38 eV off on average against a bar of 0.34, though its error in a change is 0.17 where predicting no change has 0.49", "least_change_taken_as_resolved": "0.65 eV"}}, "failed": {"barrier for electrons": "an error in a change of 0.34 eV, against a bar of 0.17 and 0.33 for predicting no change"}}, "limits": "The atoms are at rest and the interfaces abrupt. Each layer is taken as coherent and uniform, whether or not it could be grown so. This method's gaps are mostly too small, by up to about 0.3 eV in cubic III–V compounds, 0.5 in cubic II–VI ones and 0.9 in ZnO, so it can close a narrow gap that is really open. Real interfaces between families mix and dope each other, which is left out. Against the centre of the top levels in cells of 256 atoms, in r²SCAN without spin–orbit coupling, an alloy's valence edge was mostly within 0.04 eV, but up to 0.12 too low in alloys of very unlike anions, whose highest, partly localised level lay up to 0.18 above it. The small cell also mixes the valleys, so the conduction edge can lie 0.3 eV above the cell's lowest level, and is then uncertain by about 0.1.", "definition": "A barrier is the step in energy that a carrier meets in passing from the first layer into the second, as the mean of the superlattice's two interfaces. For electrons it is the second layer's conduction edge less the first's, and for holes the first layer's valence edge less the second's.", "barriers_eV": {"HSE06": {"electrons": 0.049, "holes": 0.643}, "HSE06 with spin–orbit coupling": {"electrons": 0.049, "holes": 0.63}}, "alignment_as_calculated": "of type I, with both carriers in the first layer, though its smaller barrier is near enough to zero for the method's error to change the type", "first_layer": {"material": "Ge", "cell": "four atoms", "unstrained_a_by_Vegards_law_A": 5.65, "mean_strain_in_plane_percent": 1.86, "strain_along_growth_axis_percent": -0.72, "mean_tensile_stress_in_plane_GPa": 3.0, "mean_bond_lengths_A": {"Ge–Ge": 2.471}, "band_gap_eV": {"HSE06": 0.411, "HSE06 with spin–orbit coupling": 0.361}, "HSE06_valleys_above_conduction_edge_eV": {"Γ": [0.0], "L": [0.01, 0.01, 0.27, 0.27], "Δ": [0.49, 0.49, 0.55], "X": [0.69, 0.69, 0.59]}, "r2SCAN_splitting_of_top_two_valence_bands_eV": 0.175, "structure_before_relaxing": {"cell_A": [[4.069, 0.0, 0.0], [0.0, 5.755, 0.0], [0.0, 0.0, 3.951]], "symbols": ["Ge", "Ge", "Ge", "Ge"], "positions_A": [[0.0, 0.0, 0.988], [0.0, 1.439, 2.963], [2.035, 2.878, 2.963], [2.035, 4.316, 0.988]]}, "structure_after_relaxing": {"cell_A": [[4.069, 0.0, 0.0], [0.0, 5.755, 0.0], [0.0, 0.0, 3.966]], "symbols": ["Ge", "Ge", "Ge", "Ge"], "positions_A": [[0.0, -0.009, 0.992], [-0.0, 1.448, 2.975], [2.035, 2.869, 2.975], [2.035, 4.325, 0.992]]}}, "second_layer": {"material": "Al0.0625Ga0.9375As", "cell": "one special quasirandom structure of 32 atoms", "unstrained_a_by_Vegards_law_A": 5.652, "mean_strain_in_plane_percent": 1.82, "strain_along_growth_axis_percent": -0.9, "mean_tensile_stress_in_plane_GPa": 2.8, "mean_bond_lengths_A": {"Al–As": 2.469, "Ga–As": 2.47}, "band_gap_eV": {"HSE06": 1.102, "HSE06 with spin–orbit coupling": 1.04}, "HSE06_valleys_above_conduction_edge_eV": {"Γ": [0.0], "L": [0.35, 0.35, 0.6, 0.6], "Δ": [0.8, 0.8, 0.84], "X": [0.85, 0.85, 0.81]}, "splitting_of_top_two_valence_bands_from_its_parents_under_this_strain_eV": 0.152, "small_cells_own_highest_level_above_the_valence_edge_eV": 0.001, "structure_before_relaxing": {"cell_A": [[8.139, 0.0, 0.0], [0.0, 11.51, 0.0], [0.0, 0.0, 7.907]], "symbols": ["Al", "As", "Ga", "As", "Ga", "As", "Ga", "As", "Ga", "As", "Ga", "As", "Ga", "As", "Ga", "As", "Ga", "As", "Ga", "As", "Ga", "As", "Ga", "As", "Ga", "As", "Ga", "As", "Ga", "As", "Ga", "As"], "positions_A": [[0.0, 0.0, 0.988], [0.0, 1.439, 2.965], [2.035, 2.878, 2.965], [2.035, 4.316, 0.988], [0.0, 0.0, 4.942], [0.0, 1.439, 6.919], [2.035, 2.878, 6.919], [2.035, 4.316, 4.942], [0.0, 5.755, 0.988], [0.0, 7.194, 2.965], [2.035, 8.632, 2.965], [2.035, 10.071, 0.988], [0.0, 5.755, 4.942], [0.0, 7.194, 6.919], [2.035, 8.632, 6.919], [2.035, 10.071, 4.942], [4.069, 0.0, 0.988], [4.069, 1.439, 2.965], [6.104, 2.878, 2.965], [6.104, 4.316, 0.988], [4.069, 0.0, 4.942], [4.069, 1.439, 6.919], [6.104, 2.878, 6.919], [6.104, 4.316, 4.942], [4.069, 5.755, 0.988], [4.069, 7.194, 2.965], [6.104, 8.632, 2.965], [6.104, 10.071, 0.988], [4.069, 5.755, 4.942], [4.069, 7.194, 6.919], [6.104, 8.632, 6.919], [6.104, 10.071, 4.942]]}, "structure_after_relaxing": {"cell_A": [[8.139, 0.0, 0.0], [0.0, 11.51, 0.0], [0.0, 0.0, 7.921]], "symbols": ["Al", "As", "Ga", "As", "Ga", "As", "Ga", "As", "Ga", "As", "Ga", "As", "Ga", "As", "Ga", "As", "Ga", "As", "Ga", "As", "Ga", "As", "Ga", "As", "Ga", "As", "Ga", "As", "Ga", "As", "Ga", "As"], "positions_A": [[-0.0, -0.012, 0.99], [0.0, 1.448, 2.967], [2.035, 2.869, 2.972], [2.035, 4.326, 0.99], [-0.0, -0.006, 4.951], [-0.0, 1.448, 6.934], [2.035, 2.869, 6.929], [2.036, 4.327, 4.951], [0.0, 5.746, 0.99], [-0.0, 7.203, 2.97], [2.037, 8.622, 2.971], [2.034, 10.081, 0.99], [-0.0, 5.746, 4.951], [0.0, 7.203, 6.931], [2.037, 8.622, 6.931], [2.035, 10.081, 4.951], [4.069, -0.011, 0.99], [4.069, 1.448, 2.97], [6.104, 2.869, 2.972], [6.104, 4.326, 0.99], [4.069, -0.009, 4.951], [4.069, 1.448, 6.931], [6.104, 2.869, 6.929], [6.103, 4.327, 4.951], [4.069, 5.745, 0.99], [4.069, 7.202, 2.971], [6.102, 8.622, 2.971], [6.105, 10.081, 0.99], [4.069, 5.745, 4.951], [4.069, 7.202, 6.93], [6.102, 8.622, 6.931], [6.104, 10.081, 4.951]]}}, "superlattice_before_relaxing": {"cell_A": [[8.139, 0.0, 0.0], [0.0, 11.51, 0.0], [0.0, 0.0, 31.707]], "symbols": ["Ge", "Ge", "Ge", "Ge", "Ge", "Ge", "Ge", "Ge", "Ge", "Ge", "Ge", "Ge", "Ge", "Ge", "Ge", "Ge", "Ge", "Ge", "Ge", "Ge", "Ge", "Ge", "Ge", "Ge", "Ge", "Ge", "Ge", "Ge", "Ge", "Ge", "Ge", "Ge", "Ge", "Ge", "Ge", "Ge", "Ge", "Ge", "Ge", "Ge", "Ge", "Ge", "Ge", "Ge", "Ge", "Ge", "Ge", "Ge", "Ge", "Ge", "Ge", "Ge", "Ge", "Ge", "Ge", "Ge", "Ge", "Ge", "Ge", "Ge", "Ge", "Ge", "Ge", "Ge", "Al", "As", "Ga", "As", "Ga", "As", "Ga", "As", "Ga", "As", "Ga", "As", "Ga", "As", "Ga", "As", "Ga", "As", "Ga", "As", "Ga", "As", "Ga", "As", "Ga", "As", "Ga", "As", "Ga", "As", "Ga", "As", "Al", "As", "Ga", "As", "Ga", "As", "Ga", "As", "Ga", "As", "Ga", "As", "Ga", "As", "Ga", "As", "Ga", "As", "Ga", "As", "Ga", "As", "Ga", "As", "Ga", "As", "Ga", "As", "Ga", "As", "Ga", "As"], "positions_A": [[0.0, 11.501, 0.992], [0.0, 1.448, 2.975], [2.035, 2.869, 2.975], [2.035, 4.325, 0.992], [0.0, 11.501, 4.958], [0.0, 1.448, 6.941], [2.035, 2.869, 6.941], [2.035, 4.325, 4.958], [0.0, 11.501, 8.924], [0.0, 1.448, 10.907], [2.035, 2.869, 10.907], [2.035, 4.325, 8.924], [0.0, 11.501, 12.891], [0.0, 1.448, 14.874], [2.035, 2.869, 14.874], [2.035, 4.325, 12.891], [0.0, 5.746, 0.992], [0.0, 7.203, 2.975], [2.035, 8.624, 2.975], [2.035, 10.08, 0.992], [0.0, 5.746, 4.958], [0.0, 7.203, 6.941], [2.035, 8.624, 6.941], [2.035, 10.08, 4.958], [0.0, 5.746, 8.924], [0.0, 7.203, 10.907], [2.035, 8.624, 10.907], [2.035, 10.08, 8.924], [0.0, 5.746, 12.891], [0.0, 7.203, 14.874], [2.035, 8.624, 14.874], [2.035, 10.08, 12.891], [4.069, 11.501, 0.992], [4.069, 1.448, 2.975], [6.104, 2.869, 2.975], [6.104, 4.325, 0.992], [4.069, 11.501, 4.958], [4.069, 1.448, 6.941], [6.104, 2.869, 6.941], [6.104, 4.325, 4.958], [4.069, 11.501, 8.924], [4.069, 1.448, 10.907], [6.104, 2.869, 10.907], [6.104, 4.325, 8.924], [4.069, 11.501, 12.891], [4.069, 1.448, 14.874], [6.104, 2.869, 14.874], [6.104, 4.325, 12.891], [4.069, 5.746, 0.992], [4.069, 7.203, 2.975], [6.104, 8.624, 2.975], [6.104, 10.08, 0.992], [4.069, 5.746, 4.958], [4.069, 7.203, 6.941], [6.104, 8.624, 6.941], [6.104, 10.08, 4.958], [4.069, 5.746, 8.924], [4.069, 7.203, 10.907], [6.104, 8.624, 10.907], [6.104, 10.08, 8.924], [4.069, 5.746, 12.891], [4.069, 7.203, 14.874], [6.104, 8.624, 14.874], [6.104, 10.08, 12.891], [0.0, 11.498, 16.856], [0.0, 1.448, 18.833], [2.035, 2.869, 18.837], [2.035, 4.326, 16.856], [0.0, 11.504, 20.816], [0.0, 1.448, 22.799], [2.035, 2.869, 22.795], [2.036, 4.327, 20.816], [0.0, 5.746, 16.856], [0.0, 7.203, 18.836], [2.037, 8.622, 18.836], [2.034, 10.081, 16.856], [0.0, 5.746, 20.816], [0.0, 7.203, 22.796], [2.037, 8.622, 22.796], [2.035, 10.081, 20.816], [4.069, 11.499, 16.856], [4.069, 1.448, 18.836], [6.104, 2.869, 18.837], [6.104, 4.326, 16.856], [4.069, 11.501, 20.816], [4.069, 1.448, 22.796], [6.104, 2.869, 22.795], [6.103, 4.327, 20.816], [4.069, 5.745, 16.856], [4.069, 7.202, 18.837], [6.102, 8.622, 18.836], [6.105, 10.081, 16.856], [4.069, 5.745, 20.816], [4.069, 7.202, 22.795], [6.102, 8.622, 22.796], [6.104, 10.081, 20.816], [0.0, 11.498, 24.776], [0.0, 1.448, 26.754], [2.035, 2.869, 26.758], [2.035, 4.326, 24.776], [0.0, 11.504, 28.737], [0.0, 1.448, 30.72], [2.035, 2.869, 30.716], [2.036, 4.327, 28.737], [0.0, 5.746, 24.776], [0.0, 7.203, 26.757], [2.037, 8.622, 26.757], [2.034, 10.081, 24.776], [0.0, 5.746, 28.737], [0.0, 7.203, 30.717], [2.037, 8.622, 30.717], [2.035, 10.081, 28.737], [4.069, 11.499, 24.776], [4.069, 1.448, 26.757], [6.104, 2.869, 26.758], [6.104, 4.326, 24.776], [4.069, 11.501, 28.737], [4.069, 1.448, 30.717], [6.104, 2.869, 30.716], [6.103, 4.327, 28.737], [4.069, 5.745, 24.776], [4.069, 7.202, 26.757], [6.102, 8.622, 26.757], [6.105, 10.081, 24.776], [4.069, 5.745, 28.737], [4.069, 7.202, 30.716], [6.102, 8.622, 30.717], [6.104, 10.081, 28.737]]}, "superlattice_after_relaxing": {"cell_A": [[8.139, 0.0, 0.0], [0.0, 11.51, 0.0], [0.0, 0.0, 31.707]], "symbols": ["Ge", "Ge", "Ge", "Ge", "Ge", "Ge", "Ge", "Ge", "Ge", "Ge", "Ge", "Ge", "Ge", "Ge", "Ge", "Ge", "Ge", "Ge", "Ge", "Ge", "Ge", "Ge", "Ge", "Ge", "Ge", "Ge", "Ge", "Ge", "Ge", "Ge", "Ge", "Ge", "Ge", "Ge", "Ge", "Ge", "Ge", "Ge", "Ge", "Ge", "Ge", "Ge", "Ge", "Ge", "Ge", "Ge", "Ge", "Ge", "Ge", "Ge", "Ge", "Ge", "Ge", "Ge", "Ge", "Ge", "Ge", "Ge", "Ge", "Ge", "Ge", "Ge", "Ge", "Ge", "Al", "As", "Ga", "As", "Ga", "As", "Ga", "As", "Ga", "As", "Ga", "As", "Ga", "As", "Ga", "As", "Ga", "As", "Ga", "As", "Ga", "As", "Ga", "As", "Ga", "As", "Ga", "As", "Ga", "As", "Ga", "As", "Al", "As", "Ga", "As", "Ga", "As", "Ga", "As", "Ga", "As", "Ga", "As", "Ga", "As", "Ga", "As", "Ga", "As", "Ga", "As", "Ga", "As", "Ga", "As", "Ga", "As", "Ga", "As", "Ga", "As", "Ga", "As"], "positions_A": [[0.0, 11.524, 1.02], [0.0, 1.527, 2.965], [2.035, 2.948, 2.977], [2.035, 4.351, 0.962], [0.0, 11.567, 4.945], [0.0, 1.511, 6.931], [2.035, 2.934, 6.945], [2.035, 4.39, 4.963], [-0.0, 11.567, 8.916], [-0.0, 1.513, 10.897], [2.035, 2.935, 10.916], [2.035, 4.389, 8.929], [-0.0, 11.59, 12.889], [-0.0, 1.47, 14.915], [2.03, 2.891, 14.84], [2.036, 4.405, 12.897], [0.0, 5.769, 1.02], [0.0, 7.282, 2.965], [2.035, 8.703, 2.977], [2.035, 10.106, 0.962], [0.0, 5.812, 4.946], [-0.0, 7.266, 6.932], [2.035, 8.688, 6.945], [2.035, 10.145, 4.964], [-0.0, 5.811, 8.916], [-0.0, 7.268, 10.898], [2.034, 8.691, 10.916], [2.034, 10.144, 8.929], [-0.0, 5.826, 12.885], [-0.0, 7.227, 14.902], [2.036, 8.645, 14.84], [2.033, 10.162, 12.897], [4.069, 11.524, 1.02], [4.069, 1.527, 2.965], [6.104, 2.948, 2.977], [6.104, 4.351, 0.962], [4.069, 11.567, 4.946], [4.069, 1.511, 6.932], [6.104, 2.934, 6.945], [6.104, 4.39, 4.963], [4.069, 11.566, 8.916], [4.069, 1.513, 10.898], [6.104, 2.935, 10.916], [6.104, 4.389, 8.929], [4.069, 11.582, 12.886], [4.069, 1.477, 14.9], [6.109, 2.891, 14.84], [6.103, 4.405, 12.897], [4.069, 5.769, 1.02], [4.069, 7.282, 2.965], [6.104, 8.703, 2.977], [6.104, 10.106, 0.962], [4.069, 5.812, 4.945], [4.069, 7.266, 6.932], [6.104, 8.688, 6.945], [6.104, 10.145, 4.964], [4.069, 5.812, 8.916], [4.069, 7.27, 10.897], [6.105, 8.691, 10.916], [6.104, 10.144, 8.929], [4.069, 5.827, 12.883], [4.069, 7.226, 14.9], [6.103, 8.645, 14.84], [6.106, 10.162, 12.897], [-0.0, 11.46, 16.862], [-0.0, 1.378, 18.858], [2.036, 2.795, 18.84], [2.034, 4.287, 16.875], [0.0, 11.438, 20.835], [-0.0, 1.385, 22.812], [2.035, 2.803, 22.792], [2.035, 4.263, 20.814], [-0.0, 5.728, 16.834], [-0.0, 7.131, 18.855], [2.038, 8.544, 18.844], [2.041, 10.037, 16.878], [-0.0, 5.681, 20.831], [-0.0, 7.139, 22.807], [2.037, 8.556, 22.794], [2.035, 10.017, 20.815], [4.069, 11.486, 16.832], [4.069, 1.376, 18.856], [6.103, 2.795, 18.84], [6.104, 4.287, 16.875], [4.069, 11.436, 20.831], [4.069, 1.384, 22.807], [6.104, 2.803, 22.792], [6.104, 4.263, 20.814], [4.069, 5.727, 16.832], [4.069, 7.127, 18.856], [6.101, 8.544, 18.844], [6.098, 10.037, 16.878], [4.069, 5.679, 20.832], [4.069, 7.138, 22.807], [6.102, 8.556, 22.794], [6.104, 10.017, 20.815], [0.0, 11.434, 24.783], [0.0, 1.384, 26.759], [2.035, 2.802, 26.746], [2.035, 4.261, 24.769], [0.0, 11.425, 28.734], [0.0, 1.409, 30.696], [2.035, 2.85, 30.74], [2.035, 4.253, 28.719], [0.0, 5.679, 24.782], [0.0, 7.139, 26.761], [2.036, 8.556, 26.744], [2.033, 10.018, 24.769], [0.0, 5.669, 28.733], [0.0, 7.165, 30.695], [2.035, 8.605, 30.74], [2.035, 10.007, 28.719], [4.069, 11.432, 24.783], [4.069, 1.383, 26.761], [6.104, 2.802, 26.746], [6.104, 4.261, 24.769], [4.069, 11.424, 28.733], [4.069, 1.41, 30.695], [6.104, 2.85, 30.74], [6.104, 4.253, 28.719], [4.069, 5.679, 24.783], [4.069, 7.138, 26.762], [6.102, 8.556, 26.744], [6.106, 10.018, 24.769], [4.069, 5.669, 28.734], [4.069, 7.165, 30.695], [6.104, 8.605, 30.74], [6.104, 10.007, 28.719]]}, "run_times": ["r²SCAN+rVV10 relaxation of a strained layer in VASP, 2 runs (4 to 32 atoms): 102 to 819 s each on 16 vCPUs (AMD EPYC).", "r²SCAN and HSE06 levels of a strained layer in VASP, 2 runs (4 to 32 atoms): 334 to 2,011 s each on 16 vCPUs (AMD EPYC, Intel Xeon).", "r²SCAN levels of a strained layer, without and with spin–orbit coupling, in VASP, 2 runs (4 to 32 atoms): 46 to 502 s each on 16 vCPUs (AMD EPYC).", "r²SCAN relaxation of the superlattice in VASP (128 atoms): 1,996 s on 60 vCPUs (AMD EPYC)."]}